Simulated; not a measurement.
{"formula": "Ce5Si4", "space_group": "P4_12_12", "property": "electric field gradients and quadrupole couplings", "method": {"name": "r²SCAN", "program": "dft", "known_error": "In our tests on 74 crystals, none a known magnet or with a U, 83 quadrupole couplings lay typically 10% from the measured ones, but small ones can be far off, and in four salts with nearly degenerate d orbitals Fe's Mössbauer splittings were mostly 1.6 to 3 times too large."}, "notes": ["The gradients are for atoms at rest. Vzz is the tensor's principal value of largest size. A site's number counts its element's sites in the structure's order.", "Spin–orbit coupling is left out, which can move the gradients at and beside Ce. In our tests it moved some heavy elements' by next to nothing, and Bi's in Bi₂Se₃ by over half.", "The gradients are those of the magnetic state, whose order, uneven filling of the orbitals or slight distortion can give a site a gradient or an asymmetry that the structure's symmetry forbids. Where it makes a site's atoms differ, the largest is given.", "The remaining notes are on the crystal's structure and ground state.", "r²SCAN leaves the 4f electron of trivalent Ce at the Fermi level, which can make an insulator a metal. A partly filled 4f shell has several states in r²SCAN, and a calculation can end in one that is up to 0.1 eV per atom above the lowest.", "r²SCAN can give a metal moments that are too large, or that the real one lacks, and can choose the wrong order."], "caution": "Some of these results are doubtful; see the notes after them.", "structure": {"cell": {"a": 7.927, "c": 15.023}, "sites": [["Ce", "4a", 0.1877, 0.1877, 0], ["Ce", "8b", 0.0094, 0.1295, 0.6254], ["Ce", "8b", 0.0072, 0.6301, 0.7034], ["Si", "8b", 0.0765, 0.2916, 0.8076], ["Si", "8b", 0.161, 0.795, 0.9459]], "relaxed_in": "r²SCAN", "starting_structure": "a calculated one from the Materials Project"}, "values": {"sites": {"Ce1": {"Vzz_1e21_V_per_m2": null}, "Ce2": {"Vzz_1e21_V_per_m2": null}, "Ce3": {"Vzz_1e21_V_per_m2": null}, "Si1": {"Vzz_1e21_V_per_m2": 2.73, "asymmetry": 0.55, "Vzz_axis": "towards a neighbouring Si"}, "Si2": {"Vzz_1e21_V_per_m2": 2.71, "asymmetry": 0.85, "Vzz_axis": "at 14° to its shortest bond (to Si)"}}}, "ground_state": {"method": "r²SCAN", "program": "dft", "energy_above_hull_meV_per_atom": 0, "magnetic_order": "ferromagnetic"}, "notes_on_the_results": {"notes": ["In 10²¹ V/m², Vzz comes out as +3.76 (asymmetry 0.90) at Ce1, −4.56 (asymmetry 0.15) at Ce2 and +8.94 (asymmetry 0.13) at Ce3. That isn't given as a value, since the f shell may be partly filled, and this calculation can't be relied on for which of its orbitals are filled.", "By Löwdin's projections, Si1's p orbital along the axis of Vzz holds 0.89 electrons, and the two across it 1.07 each on average; Si2's p orbital along the axis of Vzz holds 0.90 electrons, and the two across it 1.07 each on average. These counts move charge from anions to cations, so they compare only between sites with like neighbours, and to about 0.03 electron. In our tests an imbalance of under 0.2 electron followed the gradient poorly.", "Where the asymmetry is near 1, Vzz's sign and axis say little."]}, "run_times": {"this_property": ["r²SCAN single point with electric field gradients, with its SCF unconverged (36 atoms, 128 k-points, spin-polarised): 21 min on 16 vCPUs (AMD EPYC).", "r²SCAN single point with electric field gradients (36 atoms, 128 k-points, spin-polarised): 62 min on 32 vCPUs (AMD EPYC).", "r²SCAN single point with electric field gradients (36 atoms, 64 k-points, spin-polarised): 39 min on 16 vCPUs (AMD EPYC).", "r²SCAN single point (36 atoms, 100 k-points, spin-polarised): 74 min on 16 vCPUs (AMD EPYC).", "Together these used 69 vCPU-hours."]}}